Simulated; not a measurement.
{"formula": "In4GeS4", "space_group": "Pa-3", "property": "vacancy", "of": {"defect": "S vacancy", "site": ["S", "8c", 0.4234, 0.4234, 0.4234], "charge": 0}, "method": {"name": "r²SCAN supercell, relaxed in a fixed cell", "program": "dft", "known_error": "In 25 pure metals the vacancy's energy was 0.3 eV from the measured one on average and up to 1.1 eV off, and five vacancies other than O's in compounds with a gap were 0.2 to 1.1 eV too low; no alloy or metallic compound was checked, and of magnetic compounds only two oxides, whose O vacancies were 0.3 and 0.9 eV too high."}, "notes": ["It is in a supercell of 72 atoms that repeats every 12.3 Å.", "In the compound the chemical potential of S is at most its element's, and wherever it is lower, the vacancy costs less by as much.", "Only the neutral defect was calculated, though in a crystal with a gap a charged one may cost less.", "An element's sites are numbered in the order in which the structure lists them.", "The remaining notes are on the crystal's structure and ground state.", "The gap in r²SCAN is typically 20 to 30% too narrow, by our tests."], "structure": {"cell": {"a": 12.304}, "sites": [["In", "8c", 0.2237, 0.2237, 0.2237], ["In", "24d", 0.0355, 0.5603, 0.7256], ["Ge", "8c", 0.1009, 0.1009, 0.1009], ["S", "8c", 0.4234, 0.4234, 0.4234], ["S", "24d", 0.0771, 0.7464, 0.1691]], "relaxed_in": "r²SCAN", "starting_structure": "a measured one from the Crystallography Open Database"}, "values": {"formation_energy_with_its_atom_put_in_its_element_eV": 2.23, "the_same_with_no_atom_moved_eV": 2.91, "element_as": "orthorhombic S₈ (space group Fddd)", "change_of_net_moment_muB": 0.0}, "ground_state": {"method": "r²SCAN", "program": "dft", "energy_above_hull_meV_per_atom": 0, "magnetic_order": "none"}, "notes_on_the_results": {"notes": ["Of the sites that DFT relaxed, the cheapest is S1.", "Relaxing moves the nearest atoms: 3 In by 0.36 Å inwards. The distances that shorten by 0.4 Å or more, to under 3.6 Å, are 3 In–In from 3.96 to 3.32 Å.", "The crystal's gap in r²SCAN is 1.62 eV, and the vacancy leaves no level deep in it, and no free electrons or holes. Its filled levels lie in the valence band or near it, so any electrons that it frees lie that low, which doesn't rule out a deep donor.", "A learned potential (PET-OMat) gave DFT its first guesses, and found no other low minimum by pushing the atoms around this vacancy. From the undistorted crystal, DFT reached the same energy. Also relaxed: S2 from a pushed guess, 0.16 eV higher (its largest move is In's 0.94 Å, its shortest new contact is In–In at 2.86 Å and its highest filled level lies about 0.4 eV above the valence band); S2 from its first guess, 0.25 eV higher (its largest move is In's 0.61 Å and its shortest new contact is In–In at 3.09 Å)."]}, "run_times": {"this_property": ["The learned potential PET-OMat, relaxations of a supercell with a vacancy (71 atoms, 2 defect positions): 61 s on 16 vCPUs (AMD EPYC).", "r²SCAN relaxation in a fixed cell, 6 runs (4 k-points): from 23 s (71 atoms, 5 steps) to 65 s (71 atoms, 10 steps) on 16 vCPUs (AMD EPYC), summing to 3.8 min.", "r²SCAN single point, 13 runs (71 atoms): from 16 s (4 k-points) to 61 s (3×3×3 k-mesh) on 16 vCPUs (AMD EPYC), summing to 8.2 min.", "r²SCAN single point (72 atoms, 4 k-points): 27 s on 4 vCPUs (AMD EPYC).", "Together these used 3.5 vCPU-hours.", "Its runs, timed or not, include those on the perfect crystal, but not any shared ones behind its element's energy."]}}